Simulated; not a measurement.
{"formula": "Sr3Sc2O6", "space_group": "I4/mmm", "property": "point defect", "of": {"defect": "Fe on Sc's site"}, "method": {"name": "r²SCAN supercell at one k-point, searched from several starting structures in PBEsol, corrected for its size, and set against HSE06's band edges", "program": "VASP 6.6.1, with our DFT code for the band edges and the permittivity, and pydefect 0.10.1 for the correction", "known_error": "Twenty-nine levels of Ti to Cu, nearly all in tetrahedral semiconductors, were 0.2 eV from measured ones on average, but both in gaps of over 3.5 eV were 0.8 too high; formation energies were 0.5 eV off for Schottky and Frenkel pairs, nearly all in halides, and a like calculation of neutral oxygen vacancies was 0.8 eV off."}, "notes": ["Charges from +3 to −3 were calculated, in a supercell of 99 atoms whose images lie 12.2 Å apart. There, at one mean-value k-point, away from Γ, VASP relaxed 37 defect structures with PBEsol, and then, with r²SCAN, the best at each charge that the defect held. A relaxation stops, often at its first step in the second functional, once it is predicted to gain under 4 meV more in the first or 8 meV in the second, and that gain is counted. One that runs out of steps may have up to 50 meV left. The size correction (after Kumagai and Oba) uses a static permittivity of 14 to 30 by axis.", "Only the nearest neighbours are listed, so longer bonds may be left out.", "The remaining notes are on the crystal's structure and ground state.", "The gap in r²SCAN is typically 20 to 30% too narrow, by our tests."], "caution": "Some of these results are doubtful; see the notes after them.", "values": {"stable_charges": null, "transition_levels": null, "formation_energy_with_fermi_level_at_valence_band_top_eV": null, "formation_energy_with_fermi_level_in_mid_gap_eV": null}, "structure": {"cell": {"a": 4.056, "c": 20.066}, "sites": [["Sr", "2a", 0, 0, 0], ["Sr", "4e", 0, 0, 0.1811], ["Sc", "4e", 0, 0, 0.3986], ["O", "4e", 0, 0, 0.3013], ["O", "8g", 0, 0.5, 0.0826]], "relaxed_in": "r²SCAN", "starting_structure": "a calculated one, made by putting other elements into a structure from the Materials Project or the Crystallography Open Database and relaxing it with the learned potential PET-OMat"}, "ground_state": {"method": "r²SCAN", "program": "our DFT code", "energy_above_hull_meV_per_atom": 35, "magnetic_order": "none"}, "notes_on_the_results": {"notes": ["The band edges are HSE06's, by our DFT code, 4.0 eV apart. Aligned by the mean electrostatic potential, HSE06's valence-band top lies 0.74 eV below r²SCAN's, and its conduction-band bottom 0.31 eV above r²SCAN's, whose gap is 3.00 eV with the supercell's settings. Unless it is said below, a deep level stays put while those edges move, so its depth changes by that edge's shift.", "The defect's levels aren't settled, since at a charge of +3 a run didn't finish or didn't settle.", "The study goes on without counting those runs of the defect, so none of the numbers below is settled. That leaves no calculated state at a charge of +3, though one there may be stable. It may lie far lower, so any formation energy below may be far too high, and any charge beyond those that were calculated is a guess. As the Fermi level rises through the gap, the defect's charge goes from +2 to +1, then 0, then −1, then −2. (+2/+1) lies 0.46 eV above the valence-band top and 3.58 eV below the conduction-band bottom. (+1/0) lies 1.58 eV above the valence-band top and 2.47 eV below the conduction-band bottom. (0/−1) lies 3.14 eV above the valence-band top and 0.90 eV below the conduction-band bottom. (−1/−2) lies 3.99 eV above the valence-band top and 0.05 eV below the conduction-band bottom.", "At a charge of −1, with four unpaired electrons and 88% of the atoms' spin on one Fe, it has 5 O at 1.98 to 2.25 Å, where Sc had 5 O at 1.95 to 2.06 Å, and lies 0.3 Å off the site. At a charge of −2, with three unpaired electrons and 88% of the atoms' spin on one Fe, it has 5 O at 2.04 to 2.44 Å, where Sc had 5 O at 1.95 to 2.06 Å, and lies 0.5 Å off the site. At a charge of 0, with five unpaired electrons and 83% of the atoms' spin on one Fe, it has 5 O at 1.90 to 2.00 Å, where Sc had 5 O at 1.95 to 2.06 Å. At a charge of +1, with four unpaired electrons and 85% of the atoms' spin on one Fe, it has 5 O at 1.87 to 1.94 Å, where Sc had 5 O at 1.95 to 2.06 Å. At a charge of +2, with three unpaired electrons and 85% of the atoms' spin on one Fe, it has 5 O at 1.75 to 1.84 Å, where Sc had 5 O at 1.95 to 2.06 Å.", "Formation energy, not settled: 0.00 eV with the Fermi level in mid-gap (−2.04 eV at the valence-band top and −0.96 eV at the conduction-band bottom), under the conditions of growth that favour the defect most, with chemical potentials, counted from the elements at 0 K, of 0.00 eV for Fe and −4.85 eV for Sc, in equilibrium with solid SrO from the Materials Project, solid SrSc₂O₄ from the Materials Project and solid Sr₃Fe₂O₆ from the Materials Project. Where the energy is below zero, the defect would form until it had moved the Fermi level. These energies put the crystal 35 meV per atom above its competing phases of other formulas, so it is taken as level with them, which narrows the chemical potentials' range or fixes them.", "At a charge of +1 the defect can capture an electron from the conduction-band bottom, which frees 2.47 eV. Its luminescence isn't settled, since its levels aren't, so these numbers are only for information. The atoms then move, by 3.2 amu^½ Å in mass-weighted distance, and give 1.28 eV to phonons, so the emission peaks at 1.19 eV. Of that relaxation, 0.38 eV is the correction for the cell's size, mostly for the ions' polarisation beyond it. The motion and its forces are only those within the cell. By the forces that set off that motion, the phonons' mean energy is 77 meV, and so the Huang–Rhys factor is 16. That makes the band 0.74 eV wide at half its height in the cold, and 0.78 eV at 300 K. The two states' parabolas cross 0.28 eV up, which is the classical barrier to capture without light. Any error in HSE06's gap passes into these energies.", "At a charge of +3 at least one starting structure didn't settle, or rearranged the whole cell, and is left out. Where Fe has a partly filled d or f shell, its levels are less sure, since r²SCAN misplaces such a shell. At a charge of −3 a state with four unpaired electrons lay lowest in PBEsol, but had some of its charge in a band. So the one that was kept, with no unpaired electrons, may be an excited state, and that charge more stable than it seems. That near the conduction-band bottom, and at so high a charge, (−1/−2) may not lie in the gap at all, given the error of the correction for the cell's size."]}, "run_times": {"this_property": ["Our DFT code, r²SCAN single point (11 atoms, 64 k-points): 7 s on 4 vCPUs (AMD EPYC).", "Our DFT code, HSE06 single point with band energies (11 atoms, 49 k-points, bands at 2 k-points): 30 s on 16 vCPUs (AMD EPYC).", "Our DFT code, r²SCAN single point with band energies (11 atoms, 147 k-points, bands at 4 k-points): 10 s on 4 vCPUs (AMD EPYC).", "Our DFT code, r²SCAN DFPT Γ-point phonons, permittivity and Born charges with their ground state (11 atoms, 64 k-points, further k-points of its own for the field's response): 15 s on 16 vCPUs (AMD EPYC).", "pydefect, finite-size charge corrections, 38 runs: 2 to 4 s each on 4 vCPUs, summing to 93 s.", "Its runs, timed or not, include those on the perfect crystal, and any on an element, but not those behind its hull of competing phases."]}}